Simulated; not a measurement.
{"formula": "LiCuO", "space_group": "I4/mmm", "property": "point defect", "of": {"defect": "interstitial O"}, "method": {"name": "HSE06 supercell at one k-point, with the atoms held where r²SCAN left them after a search in PBEsol, and corrected for its size", "program": "VASP 6.6.1, with our DFT code for the band gap and the permittivities, and pydefect 0.10.1 for the correction"}, "notes": ["Charges from +2 to −2 were calculated, in a supercell of 96 atoms whose images lie 11.4 Å apart. There, at one mean-value k-point, away from Γ, VASP relaxed 14 defect structures with PBEsol, and then, with r²SCAN, the best at each charge that the defect held. A relaxation stops, often at its first step in the second functional, once it is predicted to gain under 4 meV more in the first or 8 meV in the second, and that gain is counted. One that runs out of steps may have up to 50 meV left. The size correction (after Kumagai and Oba) uses a static permittivity of 6.4 to 8.6 by axis.", "Each charge's spin was chosen at a k-point that splits degenerate levels, and in PBEsol unless another came close there, so a higher one may be the true one. Only its likeliest places were calculated, so a lower one may have been missed. Only the nearest neighbours are listed, so longer bonds may be left out.", "The remaining notes are on the crystal's structure and ground state.", "r²SCAN puts Cu's and Ag's filled d levels too high, so such a compound's gap is typically 0.8 to 1.5 eV too narrow, and can close."], "caution": "Some of these results are doubtful; see the notes after them.", "structure": {"cell": {"a": 8.394, "c": 3.824}, "sites": [["Li", "8i", 0.3518, 0, 0], ["Cu", "8h", 0.3412, 0.3412, 0], ["O", "8j", 0.1904, 0.5, 0]], "relaxed_in": "r²SCAN", "starting_structure": "a measured one from the Crystallography Open Database"}, "values": {"host_band_gap_eV": 2.29, "stable_charges": [1, 0, -1, -2], "transition_levels": [{"charges": "+1/0", "above_valence_band_eV": 0.27, "below_conduction_band_eV": 2.03}, {"charges": "0/-1", "above_valence_band_eV": 0.51, "below_conduction_band_eV": 1.79}, {"charges": "-1/-2", "above_valence_band_eV": 2.14, "below_conduction_band_eV": 0.15}]}, "ground_state": {"method": "r²SCAN", "program": "our DFT code", "energy_above_hull_meV_per_atom": 0, "magnetic_order": "none"}, "notes_on_the_results": {"notes": ["VASP then ran HSE06 on five of the defect's structures and on the perfect cell, with the atoms held. Those are the states that were stable in r²SCAN or might become so, and the hybrid hasn't tested any other charge. The valence-band top is the perfect cell's highest level, moved by r²SCAN's step from its k-point to the true top, and the gap of 2.3 eV is HSE06's by our DFT code.", "As the Fermi level rises through the gap, the defect's charge goes from +1 to 0, then −1, then −2. (+1/0) lies 0.27 eV above the valence-band top and 2.03 eV below the conduction-band bottom. (0/−1) lies 0.51 eV above the valence-band top and 1.79 eV below the conduction-band bottom. (−1/−2) lies 2.14 eV above the valence-band top and 0.15 eV below the conduction-band bottom.", "Counting from the valence-band top, the study from r²SCAN's energies, in the same gap, has (+1/0) at 0.45 eV; (0/−1) at 0.86 eV; (−1/−2) at 2.18 eV. Not all of that study's levels are settled.", "At a charge of −2, it has 2 Li at 1.97 Å and 2 Cu at 2.15 Å. At a charge of −1, with one unpaired electron and 83% of the atoms' spin on one O and two Cu, it has 2 Li at 1.93 Å and 2 Cu at 1.98 Å. At a charge of 0, with two unpaired electrons and 80% of the atoms' spin on one O and four Cu, it has 4 Cu at 2.03 Å. At a charge of +1, with one unpaired electron and 77% of the atoms' spin on four Cu and one O, it has 4 Cu at 1.93 to 2.04 Å.", "That near the conduction-band bottom, and at so high a charge, (−1/−2) may not lie in the gap at all, given the error of the correction for the cell's size."], "on_the_method": {"known_error": "This sort of defect wasn't checked systematically, but donors' levels deeper than 0.1 eV were 0.3 eV from measured ones on average, and anion vacancies' 0.5 eV."}}, "run_times": {"this_property": ["Our DFT code, r²SCAN single point (12 atoms, 81 k-points): 9 s on 4 vCPUs (AMD EPYC).", "Our DFT code, HSE06 single point with band energies (12 atoms, 192 k-points, bands at 2 k-points): 51 s on 16 vCPUs (AMD EPYC).", "Our DFT code, r²SCAN single point with band energies (12 atoms, 192 k-points, bands at 4 k-points): 8 s on 4 vCPUs (AMD EPYC).", "Our DFT code, r²SCAN DFPT Γ-point phonons, permittivity and Born charges with their ground state (12 atoms, 160 k-points, further k-points of its own for the field's response): 24 s on 16 vCPUs (AMD EPYC).", "pydefect, finite-size charge corrections, 22 runs: 2 to 4 s each on 4 vCPUs (AMD EPYC), summing to 68 s.", "Its runs, timed or not, include those on the perfect crystal, and the semilocal search for the defect's structures."]}}